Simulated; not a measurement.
{"formula": "V2MnRu", "space_group": "Fm-3m", "property": "optical response and colour of a metal", "method": {"name": "r²SCAN", "program": "dft", "known_error": "In our tests on 21 metals, its reflectance near 633 nm missed the measured one by 4 percentage points in the median, but by 19 to 28 in copper, TiN and AuAl₂, and in an earlier test by 38 in VN."}, "notes": ["The spectrum is that of independent particles, without local fields or spin–orbit coupling. The free electrons' damping isn't calculated, but taken as 0.1 eV. The transitions between bands are smeared by 0.1 eV, and their lifetimes, which would smooth peaks and dips, are left out.", "A reflectance is a flat surface's at normal incidence, and the colour is that of its mirror reflection in daylight. They and ε are means over polarisations. The film is free-standing and has that mean ε, and the sunlight is AM1.5G. The sphere is far smaller than the wavelength, and a value for a range is a mean over photon energy. The dip is the lowest clear local minimum from 390 to 750 nm, and its place is only rough.", "These are the figures of the magnetic order that is given, and can change much with that order. The plasma energy and colour can be far off if the moments are false.", "The lowest plasmon is taken as the first energy at which ε₁ rises through zero with an ε₂ under 2, or under 5 if that zero is sharp. The strongest peak of energy loss can lie far higher. Over 8 eV ε₁ often grazes zero, so the plasmon can be many eV wide, and another zero could have counted. Its energy hasn't been tested against measurement.", "The remaining notes are on the crystal's structure and ground state.", "r²SCAN can give a metal moments that are too large, or that the real one lacks, and can choose the wrong order."], "structure": {"cell": {"a": 5.989}, "sites": [["V", "8c", 0.25, 0.25, 0.25], ["Mn", "4a", 0, 0, 0], ["Ru", "4b", 0.5, 0.5, 0.5]], "relaxed_in": "r²SCAN", "starting_structure": "a calculated one from the Alexandria database"}, "values": {"unscreened_plasma_energy_of_free_electrons_eV": 4.59, "lowest_plasmon_eV": 10.57, "interband_onset_eV": null, "reflectance_percent": {"450 nm": 54, "550 nm": 59, "633 nm": 59, "650 nm": 59}, "permittivity_at_633_nm": {"ε1": 0.68, "ε2": 29}, "dip_in_reflectance": {"wavelength_nm": 410, "reflectance_percent": 51}, "interband_ε2": {"0.5 eV": 90, "0.75 eV": 92, "1 eV": 37, "1.25 eV": 29, "1.5 eV": 32, "2 eV": 28, "3 eV": 19, "5 eV": 10}, "colour_CIELAB": {"L*": 81, "a*": -1, "b*": 5, "C*": 5}, "sunlight_absorbed_by_an_opaque_piece_percent": 38, "daylight_through_a_10_nm_film_percent": 16, "absorption_of_a_small_sphere_in_water_um2_per_um3": {"400 to 700 nm": 11, "700 to 1350 nm": 4.3}, "mean_interband_ε2_from_800_to_2500_nm": 54}, "ground_state": {"method": "r²SCAN", "program": "dft", "energy_above_hull_meV_per_atom": 48, "magnetic_order": "ferrimagnetic"}, "notes_on_the_results": {"notes": ["The mean ε₁ first rises through zero at 1.35 eV, but with an ε₂ of 31 that is too damped to count as a plasmon. The lowest zero that is sharp, or has little loss, is the plasmon at 10.57 eV.", "Up to 8 eV, the mean ε₂ of the transitions between bands has a local peak of 24 at 3.9 eV. It is already over 1 at 0.3 eV, the lowest energy that is looked at, so no onset is given. A clear window, in which it stays under 1 just above the plasmon, is looked for only where the plasmon lies under 5 eV.", "The absorption of a small sphere of it in water has no strong, clear peak between 0.5 and 5 eV, but rises to 46 μm² per μm³ by 5 eV. The sphere's plasmon needs ε₁ near −3.5 and a small ε₂.", "The remaining notes are on the crystal's structure and ground state.", "Another structure of this formula, one from OQMD in space group P4/mmm, lies 14 meV per atom below the crystal."]}, "run_times": {"this_property": ["r²SCAN single point with independent-particle optics (4 atoms, 16×16×16 k-mesh, 68 bands, k·p interpolation between the k-points, spin-polarised): 68 s on 4 vCPUs (Intel Xeon)."]}}